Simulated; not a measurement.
{"formula": "C12H8CoN2O6", "space_group": "C2/c", "property": "band gap", "method": {"name": "HSE06, without phonons or spin–orbit coupling", "program": "dft", "known_error": "In our tests on 44 magnetic insulators of 3d metals, HSE06 missed the measured gap, mostly an edge of absorption, by 0.7 eV on average, and was usually too wide."}, "notes": ["Whether the gap is direct is judged in the zone of the magnetic cell, which is twice as large as the crystal's primitive cell and folds its bands.", "Excitations within a partly filled d shell can absorb light far below this gap.", "The remaining notes are on the crystal's structure and ground state.", "r²SCAN+rVV10 can choose the wrong magnetic order, or give one to a crystal that really has none."], "structure": {"cell": {"a": 13.872, "b": 5.447, "c": 15.014, "beta": 95.16}, "sites": [["N", "8f", 0.1619, 0.2509, 0.3695], ["H", "8f", 0.0691, 0.3268, 0.4655], ["H", "8f", 0.1245, 0.0231, 0.0614], ["H", "8f", 0.1752, 0.305, 0.1351], ["H", "8f", 0.2413, 0.3417, 0.7222], ["Co", "4e", 0, 0.4241, 0.25], ["C", "8f", 0.0273, 0.0802, 0.7075], ["C", "8f", 0.1246, 0.2013, 0.4479], ["C", "8f", 0.1574, 0.0054, 0.4994], ["C", "8f", 0.231, 0.147, 0.9724], ["C", "8f", 0.232, 0.1062, 0.3405], ["C", "8f", 0.2328, 0.4097, 0.1093], ["O", "8f", 0.0473, 0.128, 0.1772], ["O", "8f", 0.0473, 0.2834, 0.6751], ["O", "8f", 0.1308, 0.4434, 0.3223]], "relaxed_in": "r²SCAN+rVV10", "starting_structure": "a measured one from the Crystallography Open Database"}, "values": {"band_gap_eV": 2.57, "gap_type": "direct", "least_direct_gap_eV": 2.57}, "ground_state": {"method": "r²SCAN+rVV10", "program": "dft", "energy_above_hull_meV_per_atom": 314, "band_gap_eV": 1.17, "magnetic_order": "antiferromagnetic"}, "run_times": {"this_property": ["HSE06 single point with band energies (116 atoms, 6 k-points, bands at 3 k-points, spin-polarised): 2.5 min on 32 vCPUs (AMD EPYC)."]}}